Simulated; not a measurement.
{"formula": "PuV4N4", "space_group": "I4/m", "property": "band gap", "method": {"name": "HSE06, without phonons or spin–orbit coupling", "program": "dft", "known_error": "In our tests HSE06 left no gap in two magnets that are measured to have one of about 1 eV or more."}, "notes": ["The calculation keeps the crystal's symmetry, so it could miss a gap that needs orbitals or charges to order, or atoms to pair.", "The remaining notes are on the crystal's structure and ground state.", "A partly filled 5f shell has several states in r²SCAN, and a calculation can end in one that is up to 0.1 eV per atom above the lowest, with another gap and another ranking of the magnetic orders. In our tests, r²SCAN's volumes for metals with moments on plutonium ran from 6% too small to 10% too large.", "The ground state's moments on plutonium are the spins alone, without the orbital moments that spin–orbit coupling brings. The real moments on plutonium, and their order, may be quite different, and in many such metals they vanish.", "DFT can miss strong correlation in the 5f bands of plutonium, so the real states at the Fermi level may be quite different.", "r²SCAN can give a metal moments that are too large, or that the real one lacks, and can choose the wrong order."], "caution": "The crystal's structure or ground state is in some doubt; see the notes after the results.", "values": {"band_gap_eV": 0.0}, "structure": {"cell": {"a": 7.937, "c": 3.064}, "sites": [["Pu", "2a", 0, 0, 0], ["V", "8h", 0.1688, 0.3729, 0], ["N", "8h", 0.2722, 0.5982, 0]], "relaxed_in": "r²SCAN", "starting_structure": "a calculated one, made by putting other elements into a structure from the Materials Project or the Crystallography Open Database and relaxing it with the learned potential PET-OMat"}, "ground_state": {"method": "r²SCAN", "program": "dft", "energy_above_hull_meV_per_atom": 10, "band_gap_eV": 0.0, "band_gap_with_spin_orbit_eV": 0.0, "magnetic_order": "antiferromagnetic"}, "notes_on_the_results": {"notes": ["The remaining notes are on the crystal's structure and ground state.", "In its magnetic order, a distortion strains the crystal by up to 0.4% and shifts atoms by up to 0.02 Å, which is averaged out in the structure that is given."]}, "run_times": {"this_property": ["HSE06 single point with band energies, 2 runs (18 atoms, 96 k-points, bands at 10 k-points, spin-polarised): 19 to 48 min each on 16 vCPUs (Intel Xeon).", "PBEsol+U single point, 8 runs (18 atoms, 15 k-points, spin-polarised): 17 s to 1.7 min each on 4 vCPUs (Intel Xeon), summing to 5.0 min.", "PBEsol+U search for the lowest filling of the orbitals (18 atoms, 15 k-points, spin-polarised, light settings): 8.9 min on 4 vCPUs (Intel Xeon).", "Together these used 19 vCPU-hours."]}}